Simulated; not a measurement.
{"material": "amorphous Si₀.₇Al₀.₃O₁.₁₃N₀.₄₈ on GaN", "family": "amorphous insulators on GaN and silicon carbide", "design": {"channel": "GaN", "host": "Si", "guest": "Al", "share": 0.3, "nitrogen": 0.3}, "what": "one periodic stack of amorphous Si₀.₇Al₀.₃O₁.₁₃N₀.₄₈ and GaN(0001), with two interfaces", "formula": "Al15Ga120H18N147O61Si35", "method": "Quenched from the melt with the learned potential PET-MAD, and partly relaxed in r²SCAN with the channel's inner planes held. The barriers use this stack's line-up, HSE06 edges for the channel, and dielectric-dependent PBE0 edges for the vibrating glass. The channel is two mirrored halves, whose backs are capped with hydrogen and face each other across a gap.", "check_against_measurements": {"summary": "Barriers for holes were compared with 18 photoemission values from three groups, mostly of simple oxides on GaN. A change of insulator within one group's values was 0.63 eV off, against 1.03 eV for predicting no change, but among the metal oxides alone it was hardly better than predicting no change. Barriers for electrons failed the same check (1.6 eV off, no better than no change), and oxynitrides, the interface's own dipole and the other properties are unchecked.", "properties": {"barrier for holes": {"bar": "missed, with an error in a change of 0.63 eV, where 0.5 was allowed and predicting no change gives 1.03", "least_change_taken_as_resolved": "0.65 eV"}}, "failed": {"barrier for electrons": "an error in a change of 1.63 eV, against a bar of 0.50 and 1.60 for predicting no change"}}, "known_limit": "Against 12 measured cases on GaN and SiC, ten of this method's conduction edges were within about 0.8 eV, as often high as low. MgO's was about 3 eV too low, and that of an oxide of Al and Ti 1.5 eV too high. So a change in the barrier for electrons between insulators was no better than predicting none.", "caveats": ["By our own rule, a cell is partly crystallised if its cations' strongest Bragg peak is over half a perfect crystal's. Glassy ones have 0.15 to 0.4 of it, and some lie between.", "The hybrid's gaps of these glasses can miss those of real films by about 2 eV either way. Silica's is 9.9 eV against a measured 8.9 (Afanas'ev and Stesmans, 2000), and MgO's barriers on GaN are 2.3 eV for holes and 0.1 for electrons, against a measured 1.2 and 2.8 (Supardan and colleagues, 2019)."], "against_photoemission": "This very pair wasn't compared. In the check's SiO₂ on GaN, the barrier for holes is within 0.1 eV of the median of 2 series of measurements (whose values span 1.2 eV). Nitrogen moves the valence edge, and this design may miss by another amount.", "quench_ps": 13.8, "partly_crystallised": false, "strongest_bragg_peak_of_the_cations": 0.179, "barriers_ev": {"electrons": 2.929, "holes": 0.517}, "r2scan_gap_at_one_k_point_ev": 1.285, "largest_force_left_ev_angstrom": 0.09, "structure_from_learned_potential": {"lattice_angstrom": [[9.567, 5.524, 0.0], [-9.567, 5.524, 0.0], [0.0, 0.0, 47.62]], "sites_fractional": [["Ga", 0.0009, 0.5056, 0.5896], ["Ga", 0.166, 0.8337, 0.5894], ["Ga", 0.0024, 0.0007, 0.5908], ["Ga", 0.1721, 0.3369, 0.5899], ["Ga", 0.3365, 0.6677, 0.5881], ["Ga", 0.3312, 0.169, 0.5894], ["Ga", 0.5066, 0.4985, 0.5876], ["Ga", 0.6713, 0.8323, 0.5892], ["Ga", 0.5035, 0.0029, 0.5877], ["Ga", 0.6616, 0.3281, 0.5898], ["Ga", 0.8332, 0.6679, 0.5874], ["Ga", 0.8354, 0.1688, 0.5878], ["N", 0.1703, 0.6666, 0.5759], ["N", 0.3353, 0.0009, 0.5768], ["N", 0.1628, 0.169, 0.5758], ["N", 0.3357, 0.5006, 0.5767], ["N", 0.5017, 0.8344, 0.5762], ["N", 0.5, 0.3299, 0.5737], ["N", 0.6696, 0.6699, 0.5737], ["N", 0.8352, 0.002, 0.5766], ["N", 0.6696, 0.1651, 0.5747], ["N", 0.831, 0.4977, 0.5765], ["N", 0.0003, 0.8348, 0.5749], ["N", 0.0044, 0.3372, 0.5774], ["Ga", 0.1669, 0.6669, 0.5347], ["Ga", 0.3333, 0.0005, 0.535], ["Ga", 0.1659, 0.1667, 0.5349], ["Ga", 0.3336, 0.4995, 0.5347], ["Ga", 0.5007, 0.8336, 0.5345], ["Ga", 0.5001, 0.3325, 0.5341], ["Ga", 0.6673, 0.6671, 0.5338], ["Ga", 0.834, 0.9998, 0.5351], ["Ga", 0.667, 0.1669, 0.534], ["Ga", 0.8322, 0.4993, 0.535], ["Ga", 0.9999, 0.8339, 0.5345], ["Ga", 0.0011, 0.334, 0.535], ["N", 0.0, 0.5, 0.5212], ["N", 0.1667, 0.8333, 0.5212], ["N", 0.0, 0.0, 0.5212], ["N", 0.1667, 0.3333, 0.5212], ["N", 0.3333, 0.6667, 0.5212], ["N", 0.3333, 0.1667, 0.5212], ["N", 0.5, 0.5, 0.5212], ["N", 0.6667, 0.8333, 0.5212], ["N", 0.5, 0.0, 0.5212], ["N", 0.6667, 0.3333, 0.5212], ["N", 0.8333, 0.6667, 0.5212], ["N", 0.8333, 0.1667, 0.5212], ["Ga", 0.0, 0.5, 0.4801], ["Ga", 0.1667, 0.8333, 0.4801], ["Ga", 0.0, 0.0, 0.4801], ["Ga", 0.1667, 0.3333, 0.4801], ["Ga", 0.3333, 0.6667, 0.4801], ["Ga", 0.3333, 0.1667, 0.4801], ["Ga", 0.5, 0.5, 0.4801], ["Ga", 0.6667, 0.8333, 0.4801], ["Ga", 0.5, 0.0, 0.4801], ["Ga", 0.6667, 0.3333, 0.4801], ["Ga", 0.8333, 0.6667, 0.4801], ["Ga", 0.8333, 0.1667, 0.4801], ["N", 0.1667, 0.6667, 0.4667], ["N", 0.3333, 1.0, 0.4667], ["N", 0.1667, 0.1667, 0.4667], ["N", 0.3333, 0.5, 0.4667], ["N", 0.5, 0.8333, 0.4667], ["N", 0.5, 0.3333, 0.4667], ["N", 0.6667, 0.6667, 0.4667], ["N", 0.8333, 1.0, 0.4667], ["N", 0.6667, 0.1667, 0.4667], ["N", 0.8333, 0.5, 0.4667], ["N", 0.0, 0.8333, 0.4667], ["N", 1.0, 0.3333, 0.4667], ["Ga", 0.1667, 0.6667, 0.4256], ["Ga", 0.3333, 1.0, 0.4256], ["Ga", 0.1667, 0.1667, 0.4256], ["Ga", 0.3333, 0.5, 0.4256], ["Ga", 0.5, 0.8333, 0.4256], ["Ga", 0.5, 0.3333, 0.4256], ["Ga", 0.6667, 0.6667, 0.4256], ["Ga", 0.8333, 1.0, 0.4256], ["Ga", 0.6667, 0.1667, 0.4256], ["Ga", 0.8333, 0.5, 0.4256], ["Ga", 0.0, 0.8333, 0.4256], ["Ga", 1.0, 0.3333, 0.4256], ["N", 0.0, 0.5, 0.4121], ["N", 0.1667, 0.8333, 0.4121], ["N", 0.0, 0.0, 0.4121], ["N", 0.1667, 0.3333, 0.4121], ["N", 0.3333, 0.6667, 0.4121], ["N", 0.3333, 0.1667, 0.4121], ["N", 0.5, 0.5, 0.4121], ["N", 0.6667, 0.8333, 0.4121], ["N", 0.5, 0.0, 0.4121], ["N", 0.6667, 0.3333, 0.4121], ["N", 0.8333, 0.6667, 0.4121], ["N", 0.8333, 0.1667, 0.4121], ["Ga", 0.0, 0.5, 0.371], ["Ga", 0.1667, 0.8333, 0.371], ["Ga", 0.0, 0.0, 0.371], ["Ga", 0.1667, 0.3333, 0.371], ["Ga", 0.3333, 0.6667, 0.371], ["Ga", 0.3333, 0.1667, 0.371], ["Ga", 0.5, 0.5, 0.371], ["Ga", 0.6667, 0.8333, 0.371], ["Ga", 0.5, 0.0, 0.371], ["Ga", 0.6667, 0.3333, 0.371], ["Ga", 0.8333, 0.6667, 0.371], ["Ga", 0.8333, 0.1667, 0.371], ["N", 0.1667, 0.6667, 0.3576], ["N", 0.3333, 1.0, 0.3576], ["N", 0.1667, 0.1667, 0.3576], ["N", 0.3333, 0.5, 0.3576], ["N", 0.5, 0.8333, 0.3576], ["N", 0.5, 0.3333, 0.3576], ["N", 0.6667, 0.6667, 0.3576], ["N", 0.8333, 1.0, 0.3576], ["N", 0.6667, 0.1667, 0.3576], ["N", 0.8333, 0.5, 0.3576], ["N", 0.0, 0.8333, 0.3576], ["N", 1.0, 0.3333, 0.3576], ["H", 0.3333, 1.0, 0.3362], ["H", 0.1667, 0.1667, 0.3362], ["H", 0.3333, 0.5, 0.3362], ["H", 0.5, 0.8333, 0.3362], ["H", 0.6667, 0.6667, 0.3362], ["H", 0.6667, 0.1667, 0.3362], ["H", 0.8333, 0.5, 0.3362], ["H", 0.0, 0.8333, 0.3362], ["H", 1.0, 0.3333, 0.3362], ["Ga", 0.9983, 0.5037, 0.0006], ["Ga", 0.1661, 0.8339, 0.0036], ["Ga", 0.0027, 0.01, 0.0018], ["Ga", 0.1761, 0.3427, 0.0013], ["Ga", 0.335, 0.6709, 0.9992], ["Ga", 0.3326, 0.1694, 0.9971], ["Ga", 0.5075, 0.5103, 0.9994], ["Ga", 0.6665, 0.8524, 0.001], ["Ga", 0.4974, 0.0069, 0.9999], ["Ga", 0.6655, 0.3433, 0.9991], ["Ga", 0.8322, 0.677, 0.0008], ["Ga", 0.8339, 0.1782, 0.001], ["N", 0.1664, 0.6676, 0.0147], ["N", 0.3318, 0.0052, 0.0135], ["N", 0.1711, 0.1728, 0.0138], ["N", 0.3417, 0.5079, 0.014], ["N", 0.4959, 0.8407, 0.0141], ["N", 0.4973, 0.3374, 0.0121], ["N", 0.668, 0.6803, 0.0134], ["N", 0.8384, 0.0136, 0.014], ["N", 0.6661, 0.1758, 0.0135], ["N", 0.8318, 0.5091, 0.0138], ["N", 0.9996, 0.8404, 0.014], ["N", 0.0047, 0.3382, 0.0132], ["Ga", 0.1671, 0.666, 0.055], ["Ga", 0.3341, 0.0016, 0.0546], ["Ga", 0.1683, 0.1676, 0.0546], ["Ga", 0.3351, 0.5016, 0.0546], ["Ga", 0.4987, 0.8338, 0.0546], ["Ga", 0.4994, 0.3336, 0.0538], ["Ga", 0.6665, 0.6681, 0.0545], ["Ga", 0.834, 0.0016, 0.055], ["Ga", 0.6663, 0.1677, 0.0545], ["Ga", 0.8331, 0.501, 0.0546], ["Ga", 0.9995, 0.8337, 0.0551], ["Ga", 0.0008, 0.3337, 0.0546], ["N", 0.0, 0.5, 0.068], ["N", 0.1667, 0.8333, 0.068], ["N", 0.0, 0.0, 0.068], ["N", 0.1667, 0.3333, 0.068], ["N", 0.3333, 0.6667, 0.068], ["N", 0.3333, 0.1667, 0.068], ["N", 0.5, 0.5, 0.068], ["N", 0.6667, 0.8333, 0.068], ["N", 0.5, 0.0, 0.068], ["N", 0.6667, 0.3333, 0.068], ["N", 0.8333, 0.6667, 0.068], ["N", 0.8333, 0.1667, 0.068], ["Ga", 0.0, 0.5, 0.1091], ["Ga", 0.1667, 0.8333, 0.1091], ["Ga", 0.0, 0.0, 0.1091], ["Ga", 0.1667, 0.3333, 0.1091], ["Ga", 0.3333, 0.6667, 0.1091], ["Ga", 0.3333, 0.1667, 0.1091], ["Ga", 0.5, 0.5, 0.1091], ["Ga", 0.6667, 0.8333, 0.1091], ["Ga", 0.5, 0.0, 0.1091], ["Ga", 0.6667, 0.3333, 0.1091], ["Ga", 0.8333, 0.6667, 0.1091], ["Ga", 0.8333, 0.1667, 0.1091], ["N", 0.1667, 0.6667, 0.1225], ["N", 0.3333, 1.0, 0.1225], ["N", 0.1667, 0.1667, 0.1225], ["N", 0.3333, 0.5, 0.1225], ["N", 0.5, 0.8333, 0.1225], ["N", 0.5, 0.3333, 0.1225], ["N", 0.6667, 0.6667, 0.1225], ["N", 0.8333, 1.0, 0.1225], ["N", 0.6667, 0.1667, 0.1225], ["N", 0.8333, 0.5, 0.1225], ["N", 0.0, 0.8333, 0.1225], ["N", 1.0, 0.3333, 0.1225], ["Ga", 0.1667, 0.6667, 0.1636], ["Ga", 0.3333, 1.0, 0.1636], ["Ga", 0.1667, 0.1667, 0.1636], ["Ga", 0.3333, 0.5, 0.1636], ["Ga", 0.5, 0.8333, 0.1636], ["Ga", 0.5, 0.3333, 0.1636], ["Ga", 0.6667, 0.6667, 0.1636], ["Ga", 0.8333, 1.0, 0.1636], ["Ga", 0.6667, 0.1667, 0.1636], ["Ga", 0.8333, 0.5, 0.1636], ["Ga", 0.0, 0.8333, 0.1636], ["Ga", 1.0, 0.3333, 0.1636], ["N", 0.0, 0.5, 0.1771], ["N", 0.1667, 0.8333, 0.1771], ["N", 0.0, 0.0, 0.1771], ["N", 0.1667, 0.3333, 0.1771], ["N", 0.3333, 0.6667, 0.1771], ["N", 0.3333, 0.1667, 0.1771], ["N", 0.5, 0.5, 0.1771], ["N", 0.6667, 0.8333, 0.1771], ["N", 0.5, 0.0, 0.1771], ["N", 0.6667, 0.3333, 0.1771], ["N", 0.8333, 0.6667, 0.1771], ["N", 0.8333, 0.1667, 0.1771], ["Ga", 0.0, 0.5, 0.2182], ["Ga", 0.1667, 0.8333, 0.2182], ["Ga", 0.0, 0.0, 0.2182], ["Ga", 0.1667, 0.3333, 0.2182], ["Ga", 0.3333, 0.6667, 0.2182], ["Ga", 0.3333, 0.1667, 0.2182], ["Ga", 0.5, 0.5, 0.2182], ["Ga", 0.6667, 0.8333, 0.2182], ["Ga", 0.5, 0.0, 0.2182], ["Ga", 0.6667, 0.3333, 0.2182], ["Ga", 0.8333, 0.6667, 0.2182], ["Ga", 0.8333, 0.1667, 0.2182], ["N", 0.1667, 0.6667, 0.2316], ["N", 0.3333, 1.0, 0.2316], ["N", 0.1667, 0.1667, 0.2316], ["N", 0.3333, 0.5, 0.2316], ["N", 0.5, 0.8333, 0.2316], ["N", 0.5, 0.3333, 0.2316], ["N", 0.6667, 0.6667, 0.2316], ["N", 0.8333, 1.0, 0.2316], ["N", 0.6667, 0.1667, 0.2316], ["N", 0.8333, 0.5, 0.2316], ["N", 0.0, 0.8333, 0.2316], ["N", 1.0, 0.3333, 0.2316], ["H", 0.3333, 1.0, 0.253], ["H", 0.1667, 0.1667, 0.253], ["H", 0.3333, 0.5, 0.253], ["H", 0.5, 0.8333, 0.253], ["H", 0.6667, 0.6667, 0.253], ["H", 0.6667, 0.1667, 0.253], ["H", 0.8333, 0.5, 0.253], ["H", 0.0, 0.8333, 0.253], ["H", 1.0, 0.3333, 0.253], ["Si", 0.6715, 0.6434, 0.8878], ["N", 0.985, 0.492, 0.9613], ["O", 0.4143, 0.2657, 0.8917], ["Si", 0.3914, 0.0566, 0.942], ["O", 0.7234, 0.9688, 0.7101], ["N", 0.005, 0.977, 0.6292], ["O", 0.1915, 0.705, 0.915], ["Al", 0.999, 0.8096, 0.6424], ["N", 0.4925, 0.1557, 0.7914], ["Si", 0.7922, 0.2982, 0.6979], ["O", 0.0303, 0.7225, 0.775], ["Si", 0.835, 0.3672, 0.9473], ["Al", 0.0106, 0.8494, 0.951], ["O", 0.0648, 0.8664, 0.9171], ["O", 0.4855, 0.3464, 0.674], ["N", 0.9758, 0.1501, 0.6743], ["Al", 0.3735, 0.3964, 0.8836], ["N", 0.2877, 0.4889, 0.8301], ["O", 0.7505, 0.2617, 0.7697], ["Si", 0.0236, 0.8334, 0.7965], ["N", 0.6521, 0.799, 0.6289], ["Si", 0.9751, 0.8093, 0.8565], ["Si", 0.0254, 0.5593, 0.6594], ["O", 0.0371, 0.6769, 0.7221], ["O", 0.6487, 0.6348, 0.6727], ["O", 0.832, 0.4936, 0.8595], ["Si", 0.1693, 0.5263, 0.8456], ["N", 0.5464, 0.5002, 0.6249], ["Al", 0.9802, 0.2868, 0.6517], ["Si", 0.4409, 0.1361, 0.883], ["O", 0.9969, 0.6814, 0.6696], ["O", 0.6305, 0.0463, 0.8153], ["O", 0.5551, 0.7679, 0.8289], ["N", 0.6883, 0.3798, 0.9589], ["O", 0.0001, 0.4685, 0.7591], ["O", 0.475, 0.9032, 0.7744], ["Si", 0.5079, 0.4943, 0.6843], ["Si", 0.0563, 0.2715, 0.8881], ["Al", 0.1499, 0.6484, 0.9516], ["Si", 0.6601, 0.0288, 0.9482], ["Al", 0.3483, 0.5074, 0.9482], ["O", 0.8322, 0.7321, 0.961], ["O", 0.2504, 0.9477, 0.6878], ["N", 0.8741, 0.2518, 0.7214], ["O", 0.6775, 0.9782, 0.863], ["Al", 0.2507, 0.599, 0.8969], ["N", 0.5156, 0.5656, 0.8675], ["Si", 0.4804, 0.9973, 0.8008], ["Si", 0.2194, 0.0497, 0.8363], ["O", 0.4914, 0.7542, 0.7312], ["Al", 0.74, 0.3923, 0.8879], ["N", 0.4375, 0.1851, 0.7282], ["N", 0.928, 0.7242, 0.8242], ["O", 0.687, 0.1725, 0.6756], ["N", 0.6719, 0.5035, 0.9066], ["O", 0.8257, 0.1936, 0.6288], ["Si", 0.667, 0.1611, 0.6414], ["Si", 0.4215, 0.21, 0.7646], ["Al", 0.9008, 0.1036, 0.7116], ["O", 0.8412, 0.3709, 0.914], ["N", 0.5378, 0.5419, 0.9572], ["O", 0.0615, 0.9829, 0.8514], ["O", 0.3692, 0.882, 0.8219], ["Si", 0.3409, 0.0176, 0.7158], ["N", 0.3029, 0.6343, 0.9609], ["Si", 0.9429, 0.0789, 0.7953], ["N", 0.0709, 0.5794, 0.8291], ["Si", 0.8974, 0.5504, 0.8288], ["N", 0.6768, 0.897, 0.9624], ["O", 0.9895, 0.5013, 0.628], ["O", 0.7944, 0.1962, 0.9603], ["Si", 0.6312, 0.4722, 0.9407], ["O", 0.1353, 0.8032, 0.6259], ["Al", 0.4884, 0.3204, 0.6385], ["O", 0.0396, 0.2001, 0.8172], ["O", 0.3251, 0.496, 0.9109], ["Si", 0.66, 0.3171, 0.7857], ["Si", 0.557, 0.8846, 0.7081], ["Al", 0.6814, 0.7491, 0.947], ["O", 0.0333, 0.084, 0.7287], ["O", 0.5346, 0.4802, 0.7174], ["O", 0.2879, 0.2061, 0.8252], ["O", 0.5114, 0.8305, 0.6755], ["O", 0.7139, 0.3762, 0.7109], ["O", 0.6829, 0.0398, 0.9151], ["Si", 0.1826, 0.8472, 0.9009], ["Si", 0.3988, 0.8133, 0.7471], ["O", 0.1805, 0.9306, 0.8116], ["Si", 0.4357, 0.6333, 0.8461], ["O", 0.1862, 0.9597, 0.7364], ["O", 0.5552, 0.9865, 0.6304], ["O", 0.2293, 0.3372, 0.9635], ["O", 0.2405, 0.6977, 0.7545], ["Al", 0.1649, 0.1734, 0.9452], ["N", 0.3488, 0.9982, 0.9083], ["N", 0.3169, 0.1411, 0.9563], ["O", 0.9224, 0.3968, 0.674], ["O", 0.8919, 0.1968, 0.8803], ["O", 0.1608, 0.3937, 0.6351], ["O", 0.0858, 0.2164, 0.9173], ["O", 0.1899, 0.2835, 0.869], ["N", 0.1197, 0.7971, 0.8684], ["O", 0.0321, 0.0147, 0.9622], ["O", 0.9273, 0.1773, 0.7707], ["Si", 0.6672, 0.9367, 0.83], ["O", 0.2606, 0.1801, 0.7665], ["O", 0.131, 0.7965, 0.9648], ["O", 0.7734, 0.4368, 0.8073], ["N", 0.615, 0.2636, 0.6272], ["O", 0.8269, 0.7456, 0.8737], ["O", 0.3712, 0.6805, 0.6311], ["O", 0.825, 0.6888, 0.6278], ["O", 0.3738, 0.5148, 0.6746], ["Al", 0.2047, 0.2986, 0.8296], ["Si", 0.0007, 0.0276, 0.661], ["Si", 0.5721, 0.3592, 0.7267], ["Si", 0.0729, 0.6376, 0.7522], ["Al", 0.222, 0.7718, 0.8403], ["Si", 0.8968, 0.2962, 0.7559], ["O", 0.1033, 0.444, 0.8798], ["N", 0.5074, 0.0274, 0.9592], ["Al", 0.081, 0.8153, 0.6985], ["Si", 0.6651, 0.6535, 0.6386], ["O", 0.3239, 0.2071, 0.6254], ["N", 0.3124, 0.6779, 0.8622], ["O", 0.8069, 0.965, 0.8133], ["Si", 0.1183, 0.0505, 0.7517], ["O", 0.3449, 0.0581, 0.8558], ["O", 0.178, 0.5858, 0.6695], ["N", 0.4363, 0.9349, 0.7208], ["O", 0.9908, 0.8962, 0.6791], ["N", 0.0038, 0.9682, 0.7805], ["Si", 0.5293, 0.8279, 0.6425], ["N", 0.5759, 0.3737, 0.7632], ["Si", 0.717, 0.1087, 0.8839], ["O", 0.6608, 0.7417, 0.9116], ["N", 0.6194, 0.1958, 0.8811], ["Si", 0.2762, 0.5386, 0.653]]}, "structure_after_r2scan": {"lattice_angstrom": [[9.567, 5.524, 0.0], [-9.567, 5.524, 0.0], [0.0, 0.0, 47.62]], "sites_fractional": [["Ga", 0.0004, 0.5024, 0.5899], ["Ga", 0.1654, 0.8306, 0.5894], ["Ga", 0.0022, 0.9967, 0.5913], ["Ga", 0.171, 0.3337, 0.5903], ["Ga", 0.3357, 0.6644, 0.5883], ["Ga", 0.3302, 0.1658, 0.5891], ["Ga", 0.5067, 0.495, 0.5878], ["Ga", 0.6706, 0.8285, 0.5897], ["Ga", 0.5032, 0.0001, 0.588], ["Ga", 0.6613, 0.3242, 0.59], ["Ga", 0.833, 0.6652, 0.5879], ["Ga", 0.8352, 0.1659, 0.5879], ["N", 0.1698, 0.6634, 0.5759], ["N", 0.335, 0.9979, 0.5767], ["N", 0.1618, 0.1661, 0.5758], ["N", 0.3355, 0.4978, 0.5768], ["N", 0.5014, 0.8314, 0.5764], ["N", 0.5002, 0.3268, 0.5736], ["N", 0.6697, 0.6671, 0.5738], ["N", 0.8347, 0.9988, 0.5768], ["N", 0.6695, 0.1618, 0.5746], ["N", 0.8308, 0.4953, 0.5767], ["N", 0.9997, 0.8315, 0.5748], ["N", 0.0036, 0.3345, 0.5772], ["Ga", 0.1668, 0.6664, 0.5349], ["Ga", 0.3334, 0.0001, 0.5351], ["Ga", 0.1656, 0.1664, 0.535], ["Ga", 0.3334, 0.499, 0.5349], ["Ga", 0.5007, 0.8332, 0.5348], ["Ga", 0.5003, 0.3323, 0.5342], ["Ga", 0.6674, 0.667, 0.534], ["Ga", 0.834, 0.9994, 0.5354], ["Ga", 0.667, 0.1666, 0.5342], ["Ga", 0.8322, 0.4992, 0.5352], ["Ga", 0.9997, 0.8335, 0.5347], ["Ga", 0.0011, 0.3338, 0.5352], ["N", 0.0, 0.5, 0.5212], ["N", 0.1667, 0.8333, 0.5212], ["N", 0.0, 0.0, 0.5212], ["N", 0.1667, 0.3333, 0.5212], ["N", 0.3333, 0.6667, 0.5212], ["N", 0.3333, 0.1667, 0.5212], ["N", 0.5, 0.5, 0.5212], ["N", 0.6667, 0.8333, 0.5212], ["N", 0.5, 0.0, 0.5212], ["N", 0.6667, 0.3333, 0.5212], ["N", 0.8333, 0.6667, 0.5212], ["N", 0.8333, 0.1667, 0.5212], ["Ga", 0.0, 0.5, 0.4801], ["Ga", 0.1667, 0.8333, 0.4801], ["Ga", 0.0, 0.0, 0.4801], ["Ga", 0.1667, 0.3333, 0.4801], ["Ga", 0.3333, 0.6667, 0.4801], ["Ga", 0.3333, 0.1667, 0.4801], ["Ga", 0.5, 0.5, 0.4801], ["Ga", 0.6667, 0.8333, 0.4801], ["Ga", 0.5, 0.0, 0.4801], ["Ga", 0.6667, 0.3333, 0.4801], ["Ga", 0.8333, 0.6667, 0.4801], ["Ga", 0.8333, 0.1667, 0.4801], ["N", 0.1667, 0.6667, 0.4667], ["N", 0.3333, 1.0, 0.4667], ["N", 0.1667, 0.1667, 0.4667], ["N", 0.3333, 0.5, 0.4667], ["N", 0.5, 0.8333, 0.4667], ["N", 0.5, 0.3333, 0.4667], ["N", 0.6667, 0.6667, 0.4667], ["N", 0.8333, 1.0, 0.4667], ["N", 0.6667, 0.1667, 0.4667], ["N", 0.8333, 0.5, 0.4667], ["N", 0.0, 0.8333, 0.4667], ["N", 1.0, 0.3333, 0.4667], ["Ga", 0.1667, 0.6667, 0.4256], ["Ga", 0.3333, 1.0, 0.4256], ["Ga", 0.1667, 0.1667, 0.4256], ["Ga", 0.3333, 0.5, 0.4256], ["Ga", 0.5, 0.8333, 0.4256], ["Ga", 0.5, 0.3333, 0.4256], ["Ga", 0.6667, 0.6667, 0.4256], ["Ga", 0.8333, 1.0, 0.4256], ["Ga", 0.6667, 0.1667, 0.4256], ["Ga", 0.8333, 0.5, 0.4256], ["Ga", 0.0, 0.8333, 0.4256], ["Ga", 1.0, 0.3333, 0.4256], ["N", 0.0, 0.5, 0.4121], ["N", 0.1667, 0.8333, 0.4121], ["N", 0.0, 0.0, 0.4121], ["N", 0.1667, 0.3333, 0.4121], ["N", 0.3333, 0.6667, 0.4121], ["N", 0.3333, 0.1667, 0.4121], ["N", 0.5, 0.5, 0.4121], ["N", 0.6667, 0.8333, 0.4121], ["N", 0.5, 0.0, 0.4121], ["N", 0.6667, 0.3333, 0.4121], ["N", 0.8333, 0.6667, 0.4121], ["N", 0.8333, 0.1667, 0.4121], ["Ga", 0.0, 0.5, 0.371], ["Ga", 0.1667, 0.8333, 0.371], ["Ga", 0.0, 0.0, 0.371], ["Ga", 0.1667, 0.3333, 0.371], ["Ga", 0.3333, 0.6667, 0.371], ["Ga", 0.3333, 0.1667, 0.371], ["Ga", 0.5, 0.5, 0.371], ["Ga", 0.6667, 0.8333, 0.371], ["Ga", 0.5, 0.0, 0.371], ["Ga", 0.6667, 0.3333, 0.371], ["Ga", 0.8333, 0.6667, 0.371], ["Ga", 0.8333, 0.1667, 0.371], ["N", 0.1667, 0.6667, 0.3576], ["N", 0.3333, 1.0, 0.3576], ["N", 0.1667, 0.1667, 0.3576], ["N", 0.3333, 0.5, 0.3576], ["N", 0.5, 0.8333, 0.3576], ["N", 0.5, 0.3333, 0.3576], ["N", 0.6667, 0.6667, 0.3576], ["N", 0.8333, 1.0, 0.3576], ["N", 0.6667, 0.1667, 0.3576], ["N", 0.8333, 0.5, 0.3576], ["N", 0.0, 0.8333, 0.3576], ["N", 1.0, 0.3333, 0.3576], ["H", 0.3333, 1.0, 0.3362], ["H", 0.1667, 0.1667, 0.3362], ["H", 0.3333, 0.5, 0.3362], ["H", 0.5, 0.8333, 0.3362], ["H", 0.6667, 0.6667, 0.3362], ["H", 0.6667, 0.1667, 0.3362], ["H", 0.8333, 0.5, 0.3362], ["H", 0.0, 0.8333, 0.3362], ["H", 1.0, 0.3333, 0.3362], ["Ga", 0.9954, 0.499, 0.0003], ["Ga", 0.1642, 0.8296, 0.003], ["Ga", 0.0008, 0.0057, 0.0014], ["Ga", 0.174, 0.3383, 0.0008], ["Ga", 0.3327, 0.6663, 0.9988], ["Ga", 0.3307, 0.1649, 0.9966], ["Ga", 0.5053, 0.5054, 0.9991], ["Ga", 0.6642, 0.8471, 0.0006], ["Ga", 0.4961, 0.0035, 0.9995], ["Ga", 0.664, 0.339, 0.999], ["Ga", 0.8299, 0.6731, 0.0005], ["Ga", 0.8317, 0.1734, 0.0006], ["N", 0.1643, 0.6634, 0.0145], ["N", 0.3301, 0.0012, 0.0132], ["N", 0.1694, 0.1687, 0.0135], ["N", 0.3397, 0.5034, 0.0139], ["N", 0.4942, 0.8372, 0.0139], ["N", 0.4958, 0.3334, 0.012], ["N", 0.6658, 0.6759, 0.0133], ["N", 0.8365, 0.0095, 0.0137], ["N", 0.6648, 0.1722, 0.0135], ["N", 0.8301, 0.5059, 0.0136], ["N", 0.9982, 0.8367, 0.0139], ["N", 0.0026, 0.3338, 0.0131], ["Ga", 0.1669, 0.6655, 0.0548], ["Ga", 0.3338, 0.0011, 0.0543], ["Ga", 0.168, 0.1672, 0.0543], ["Ga", 0.3348, 0.501, 0.0544], ["Ga", 0.4984, 0.8335, 0.0544], ["Ga", 0.499, 0.333, 0.0536], ["Ga", 0.6661, 0.6676, 0.0544], ["Ga", 0.8339, 0.0014, 0.0547], ["Ga", 0.666, 0.1674, 0.0544], ["Ga", 0.8328, 0.5007, 0.0544], ["Ga", 0.9993, 0.8334, 0.0549], ["Ga", 0.0006, 0.3332, 0.0544], ["N", 0.0, 0.5, 0.068], ["N", 0.1667, 0.8333, 0.068], ["N", 0.0, 0.0, 0.068], ["N", 0.1667, 0.3333, 0.068], ["N", 0.3333, 0.6667, 0.068], ["N", 0.3333, 0.1667, 0.068], ["N", 0.5, 0.5, 0.068], ["N", 0.6667, 0.8333, 0.068], ["N", 0.5, 0.0, 0.068], ["N", 0.6667, 0.3333, 0.068], ["N", 0.8333, 0.6667, 0.068], ["N", 0.8333, 0.1667, 0.068], ["Ga", 0.0, 0.5, 0.1091], ["Ga", 0.1667, 0.8333, 0.1091], ["Ga", 0.0, 0.0, 0.1091], ["Ga", 0.1667, 0.3333, 0.1091], ["Ga", 0.3333, 0.6667, 0.1091], ["Ga", 0.3333, 0.1667, 0.1091], ["Ga", 0.5, 0.5, 0.1091], ["Ga", 0.6667, 0.8333, 0.1091], ["Ga", 0.5, 0.0, 0.1091], ["Ga", 0.6667, 0.3333, 0.1091], ["Ga", 0.8333, 0.6667, 0.1091], ["Ga", 0.8333, 0.1667, 0.1091], ["N", 0.1667, 0.6667, 0.1225], ["N", 0.3333, 1.0, 0.1225], ["N", 0.1667, 0.1667, 0.1225], ["N", 0.3333, 0.5, 0.1225], ["N", 0.5, 0.8333, 0.1225], ["N", 0.5, 0.3333, 0.1225], ["N", 0.6667, 0.6667, 0.1225], ["N", 0.8333, 1.0, 0.1225], ["N", 0.6667, 0.1667, 0.1225], ["N", 0.8333, 0.5, 0.1225], ["N", 0.0, 0.8333, 0.1225], ["N", 1.0, 0.3333, 0.1225], ["Ga", 0.1667, 0.6667, 0.1636], ["Ga", 0.3333, 1.0, 0.1636], ["Ga", 0.1667, 0.1667, 0.1636], ["Ga", 0.3333, 0.5, 0.1636], ["Ga", 0.5, 0.8333, 0.1636], ["Ga", 0.5, 0.3333, 0.1636], ["Ga", 0.6667, 0.6667, 0.1636], ["Ga", 0.8333, 1.0, 0.1636], ["Ga", 0.6667, 0.1667, 0.1636], ["Ga", 0.8333, 0.5, 0.1636], ["Ga", 0.0, 0.8333, 0.1636], ["Ga", 1.0, 0.3333, 0.1636], ["N", 0.0, 0.5, 0.1771], ["N", 0.1667, 0.8333, 0.1771], ["N", 0.0, 0.0, 0.1771], ["N", 0.1667, 0.3333, 0.1771], ["N", 0.3333, 0.6667, 0.1771], ["N", 0.3333, 0.1667, 0.1771], ["N", 0.5, 0.5, 0.1771], ["N", 0.6667, 0.8333, 0.1771], ["N", 0.5, 0.0, 0.1771], ["N", 0.6667, 0.3333, 0.1771], ["N", 0.8333, 0.6667, 0.1771], ["N", 0.8333, 0.1667, 0.1771], ["Ga", 0.0, 0.5, 0.2182], ["Ga", 0.1667, 0.8333, 0.2182], ["Ga", 0.0, 0.0, 0.2182], ["Ga", 0.1667, 0.3333, 0.2182], ["Ga", 0.3333, 0.6667, 0.2182], ["Ga", 0.3333, 0.1667, 0.2182], ["Ga", 0.5, 0.5, 0.2182], ["Ga", 0.6667, 0.8333, 0.2182], ["Ga", 0.5, 0.0, 0.2182], ["Ga", 0.6667, 0.3333, 0.2182], ["Ga", 0.8333, 0.6667, 0.2182], ["Ga", 0.8333, 0.1667, 0.2182], ["N", 0.1667, 0.6667, 0.2316], ["N", 0.3333, 1.0, 0.2316], ["N", 0.1667, 0.1667, 0.2316], ["N", 0.3333, 0.5, 0.2316], ["N", 0.5, 0.8333, 0.2316], ["N", 0.5, 0.3333, 0.2316], ["N", 0.6667, 0.6667, 0.2316], ["N", 0.8333, 1.0, 0.2316], ["N", 0.6667, 0.1667, 0.2316], ["N", 0.8333, 0.5, 0.2316], ["N", 0.0, 0.8333, 0.2316], ["N", 1.0, 0.3333, 0.2316], ["H", 0.3333, 1.0, 0.253], ["H", 0.1667, 0.1667, 0.253], ["H", 0.3333, 0.5, 0.253], ["H", 0.5, 0.8333, 0.253], ["H", 0.6667, 0.6667, 0.253], ["H", 0.6667, 0.1667, 0.253], ["H", 0.8333, 0.5, 0.253], ["H", 0.0, 0.8333, 0.253], ["H", 1.0, 0.3333, 0.253], ["Si", 0.6614, 0.6262, 0.8872], ["N", 0.9812, 0.4819, 0.961], ["O", 0.4067, 0.2507, 0.8913], ["Si", 0.3841, 0.0439, 0.9415], ["O", 0.7195, 0.9537, 0.7096], ["N", 0.0052, 0.97, 0.6294], ["O", 0.1836, 0.6894, 0.9143], ["Al", 0.0003, 0.8022, 0.6433], ["N", 0.4863, 0.1348, 0.7907], ["Si", 0.7889, 0.2859, 0.6982], ["O", 0.0242, 0.7044, 0.7743], ["Si", 0.8299, 0.3569, 0.9471], ["Al", 0.0064, 0.8403, 0.9504], ["O", 0.0561, 0.8496, 0.9165], ["O", 0.4825, 0.3362, 0.6738], ["N", 0.9735, 0.1399, 0.6746], ["Al", 0.3648, 0.3807, 0.8833], ["N", 0.2805, 0.4704, 0.8294], ["O", 0.7432, 0.2422, 0.7691], ["Si", 0.013, 0.8108, 0.7963], ["N", 0.6497, 0.7903, 0.6292], ["Si", 0.9641, 0.7894, 0.856], ["Si", 0.0217, 0.5484, 0.6599], ["O", 0.0343, 0.6582, 0.7215], ["O", 0.6457, 0.624, 0.673], ["O", 0.8237, 0.4743, 0.8593], ["Si", 0.1642, 0.5121, 0.8447], ["N", 0.5481, 0.4926, 0.6249], ["Al", 0.9778, 0.276, 0.6522], ["Si", 0.4325, 0.1205, 0.8826], ["O", 0.9953, 0.6719, 0.6696], ["O", 0.6269, 0.0297, 0.8152], ["O", 0.5487, 0.75, 0.8287], ["N", 0.6846, 0.3709, 0.959], ["O", 0.9944, 0.4503, 0.7591], ["O", 0.4709, 0.881, 0.7749], ["Si", 0.5049, 0.4831, 0.6846], ["Si", 0.0492, 0.2565, 0.8873], ["Al", 0.1456, 0.6391, 0.9509], ["Si", 0.655, 0.0181, 0.9478], ["Al", 0.3438, 0.4991, 0.9475], ["O", 0.8284, 0.7244, 0.9609], ["O", 0.2505, 0.9303, 0.6869], ["N", 0.8706, 0.238, 0.7212], ["O", 0.6709, 0.9604, 0.863], ["Al", 0.2426, 0.5839, 0.8959], ["N", 0.5067, 0.5476, 0.8672], ["Si", 0.4759, 0.9781, 0.8009], ["Si", 0.2075, 0.0283, 0.836], ["O", 0.4878, 0.7371, 0.731], ["Al", 0.731, 0.3753, 0.8876], ["N", 0.4315, 0.1686, 0.7272], ["N", 0.916, 0.7024, 0.8238], ["O", 0.6847, 0.161, 0.6755], ["N", 0.6643, 0.4882, 0.9064], ["O", 0.8245, 0.1859, 0.6287], ["Si", 0.6656, 0.1521, 0.6416], ["Si", 0.4157, 0.1895, 0.764], ["Al", 0.8959, 0.0889, 0.7118], ["O", 0.8328, 0.356, 0.9139], ["N", 0.5339, 0.5329, 0.9571], ["O", 0.0489, 0.9628, 0.8505], ["O", 0.3662, 0.8655, 0.8223], ["Si", 0.3389, 0.001, 0.7151], ["N", 0.2994, 0.6264, 0.9606], ["Si", 0.9356, 0.0597, 0.7952], ["N", 0.0632, 0.5625, 0.8282], ["Si", 0.8889, 0.5299, 0.8285], ["N", 0.6722, 0.8864, 0.962], ["O", 0.9873, 0.4936, 0.6281], ["O", 0.7894, 0.1863, 0.9602], ["Si", 0.6245, 0.4597, 0.9404], ["O", 0.1345, 0.7969, 0.6258], ["Al", 0.4876, 0.3122, 0.6384], ["O", 0.0308, 0.1834, 0.8167], ["O", 0.3166, 0.4817, 0.9105], ["Si", 0.6526, 0.2966, 0.7854], ["Si", 0.5528, 0.8697, 0.7085], ["Al", 0.6765, 0.7383, 0.9464], ["O", 0.0262, 0.0656, 0.7286], ["O", 0.5294, 0.4657, 0.7176], ["O", 0.2733, 0.1813, 0.8234], ["O", 0.5063, 0.8171, 0.6758], ["O", 0.7092, 0.3638, 0.7105], ["O", 0.6773, 0.027, 0.9149], ["Si", 0.1735, 0.8307, 0.9001], ["Si", 0.3947, 0.7943, 0.7474], ["O", 0.1698, 0.9007, 0.8127], ["Si", 0.4272, 0.6156, 0.8456], ["O", 0.1754, 0.938, 0.7345], ["O", 0.5543, 0.9776, 0.6306], ["O", 0.2255, 0.3291, 0.9631], ["O", 0.2356, 0.6792, 0.7544], ["Al", 0.1614, 0.1652, 0.9446], ["N", 0.3395, 0.9829, 0.9081], ["N", 0.3137, 0.133, 0.9559], ["O", 0.9192, 0.3853, 0.6741], ["O", 0.8844, 0.1815, 0.8798], ["O", 0.1585, 0.3847, 0.6348], ["O", 0.0795, 0.204, 0.9169], ["O", 0.1819, 0.2655, 0.8684], ["N", 0.1093, 0.7787, 0.8679], ["O", 0.0302, 0.0064, 0.9619], ["O", 0.9191, 0.1562, 0.77], ["Si", 0.6612, 0.9183, 0.8299], ["O", 0.2542, 0.1571, 0.7656], ["O", 0.1274, 0.7878, 0.9645], ["O", 0.7652, 0.4151, 0.8072], ["N", 0.6121, 0.2529, 0.6269], ["O", 0.8169, 0.7272, 0.8732], ["O", 0.3688, 0.6719, 0.6312], ["O", 0.8253, 0.6836, 0.6281], ["O", 0.3713, 0.5043, 0.6744], ["Al", 0.1969, 0.2801, 0.8288], ["Si", 0.0001, 0.0187, 0.6613], ["Si", 0.5661, 0.3432, 0.7265], ["Si", 0.0679, 0.6188, 0.752], ["Al", 0.2086, 0.7582, 0.8381], ["Si", 0.8908, 0.2781, 0.7559], ["O", 0.0958, 0.4277, 0.879], ["N", 0.5034, 0.0189, 0.9588], ["Al", 0.0815, 0.8049, 0.6999], ["Si", 0.6647, 0.6457, 0.6391], ["O", 0.3233, 0.2023, 0.6251], ["N", 0.3046, 0.6608, 0.8613], ["O", 0.8005, 0.9451, 0.8132], ["Si", 0.1104, 0.0295, 0.7513], ["O", 0.3349, 0.0425, 0.8557], ["O", 0.1745, 0.5736, 0.6696], ["N", 0.4326, 0.9183, 0.7214], ["O", 0.993, 0.8877, 0.6791], ["N", 0.9984, 0.9487, 0.7804], ["Si", 0.527, 0.8188, 0.643], ["N", 0.5693, 0.3536, 0.7629], ["Si", 0.7094, 0.0927, 0.8833], ["O", 0.6532, 0.726, 0.9111], ["N", 0.6108, 0.1791, 0.8806], ["Si", 0.274, 0.529, 0.6531]]}, "definitions": "The barrier for holes is the channel's valence edge less the insulator's, and that for electrons is the insulator's conduction edge less the channel's. By our own rule, the glass's valence edge passes over one filled level for every 20 anions, which in oxides usually puts it 0.2 to 0.7 eV under the highest, and with nitrogen can put it further. Its conduction edge passes over up to as many empty levels that are spread over fewer than ten atoms.", "run_times": ["r²SCAN and HSE06 on the channel's crystal (4 atoms): 11 s on 16 vCPUs (Intel Xeon).", "melt, quench and vibrations of the glass with PET-MAD, 6 runs (123 atoms): 1,750 to 4,519 s each on 4 vCPUs (AMD EPYC, Intel Xeon).", "r²SCAN relaxation of the glass in the DFT code, 6 runs (123 atoms): 92 to 178 s each on 16 vCPUs (AMD EPYC, Intel Xeon).", "levels of the glass in the DFT code, once with HSE06 and twice with dielectric-dependent PBE0, 6 runs (123 atoms): 161 to 270 s each on 16 vCPUs (AMD EPYC, Intel Xeon).", "melt and quench of the insulator on the channel with PET-MAD, 10 runs (306 atoms): 695 to 3,487 s each on 16 vCPUs (AMD EPYC, Intel Xeon).", "r²SCAN relaxation of the stack in the DFT code, 10 runs (396 atoms): 318 to 1,191 s each on 16 vCPUs (AMD EPYC, Intel Xeon)."]}